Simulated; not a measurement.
{"formula": "Lu2MoO6", "space_group": "I-42m", "property": "band gap", "method": {"name": "HSE06, without phonons or spin–orbit coupling, but for the values that name the coupling", "program": "dft"}, "notes": ["HSE06's band edges were sought on its k-mesh, at points where the ground state's bands lie at or near their edges, and where its own levels pointed to a narrower gap. So a place that symmetry doesn't fix is usually taken from those bands, and is only rough.", "The change that spin–orbit coupling makes to the gap is from HSE06 made self-consistent with it.", "Coordinates of k are in the reciprocal axes of the conventional cell."], "values": {"band_gap_eV": 4.86, "gap_type": "indirect", "valence_top_at": "near k = (0.26, 0.26, 1)", "conduction_bottom_at": "zone-boundary point k = (0.5, 0, 0.5)", "least_direct_gap_eV": 5.11, "least_direct_gap_at": "near k = (0.5, 0, 0)", "band_gap_with_spin_orbit_eV": 4.84, "valence_top_with_spin_orbit_at": "Γ", "conduction_bottom_with_spin_orbit_at": "near k = (0.53, 0.01, 0.06)", "least_direct_gap_with_spin_orbit_eV": 5.08}, "structure": {"cell": {"a": 4.007, "c": 15.108}, "sites": [["Lu", "4e", 0, 0, 0.3144], ["Mo", "2a", 0, 0, 0], ["O", "4d", 0, 0.5, 0.25], ["O", "8i", 0.2458, 0.2458, 0.0718]], "relaxed_in": "r²SCAN", "starting_structure": "a calculated one from the Alexandria database"}, "ground_state": {"method": "r²SCAN", "program": "dft", "energy_above_hull_meV_per_atom": 63, "band_gap_eV": 3.66, "magnetic_order": "none"}, "notes_on_the_results": {"notes": ["The remaining notes are on the crystal's structure and ground state.", "The crystal lies 63 meV per atom above another structure of this formula, one from the Materials Project in space group C2/c."], "on_the_method": {"known_error": "In our tests on 35 oxides of early transition metals to which it gave over 4 eV, HSE06's gap was always wider than the measured one, mostly an edge of absorption, by 1.0 eV on average."}}, "run_times": {"this_property": ["HSE06 single point with band energies (9 atoms, 75 k-points, bands at 8 k-points): 23 s on 16 vCPUs (AMD EPYC).", "r²SCAN+SOC single point with band energies (9 atoms, 75 k-points, with a search for the band edges over many further k-points): 14 s on 16 vCPUs (AMD EPYC).", "HSE06+SOC single point with band energies (9 atoms, 75 k-points, bands at 5 k-points): 2.8 min on 16 vCPUs (AMD EPYC).", "Together these used 55 vCPU-minutes."]}}